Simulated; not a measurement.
{"formula": "Cs2ZnZrS4", "space_group": "Fddd", "property": "Bader charges", "method": {"name": "r²SCAN+rVV10, with Bader's analysis of the density", "program": "our DFT code", "known_error": "In our tests on over 100 crystals, our DFT code's and VASP's mean charges of an element differed by 0.01 e in the median, and by about 0.3 e at most, in perchlorates, where our DFT code's match a calculation with all the electrons."}, "notes": ["A Bader charge is not an oxidation state: in a salt it's usually smaller, and in an alloy it also counts how the atoms share the space.", "Our own script averages the atoms' charges, and gives any maximum of the density on a bond between two like atoms of a non-metal or metalloid to those atoms.", "The remaining notes are on the crystal's structure and ground state.", "The gap in r²SCAN+rVV10 is typically 20 to 30% too narrow, by our tests."], "values": {"mean_charges_e": {"Cs": 0.83, "Zn": 0.84, "Zr": 2.0, "S": -1.13}, "mean_basin_volumes_Å3": {"Cs": 39.8, "Zn": 13.5, "Zr": 14.5, "S": 36.9}}, "structure": {"origin_choice": 2, "cell": {"a": 5.891, "b": 13.97, "c": 24.94}, "sites": [["Cs", "16g", 0.125, 0.125, 0.4478], ["Zn", "8a", 0.125, 0.125, 0.125], ["Zr", "8b", 0.125, 0.125, 0.625], ["S", "32h", 0.1199, 0.2792, 0.3226]], "relaxed_in": "r²SCAN+rVV10", "starting_structure": "a calculated one from the Alexandria database"}, "ground_state": {"method": "r²SCAN+rVV10", "program": "our DFT code", "energy_above_hull_meV_per_atom": 69, "magnetic_order": "none"}, "run_times": {"this_property": ["Our DFT code, r²SCAN+rVV10 single point with Bader charges (16 atoms, 80 k-points): 27 s on 16 vCPUs (Intel Xeon)."]}}